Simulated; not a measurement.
{"formula": "ZrAgZnSn", "space_group": "Pmmm", "property": "electric field gradients and quadrupole couplings", "method": {"name": "r²SCAN", "program": "dft", "known_error": "In our tests on 74 crystals, 83 quadrupole couplings of various elements lay typically 10% from the measured ones, and within 25% four times in five, though small ones can be far off."}, "notes": ["The gradients are for atoms at rest. Vzz is the tensor's principal value of largest size. A coupling is the size of eQVzz/h, for the isotope's tabulated quadrupole moment Q (Stone, IAEA, INDC(NDS)-0833, 2021).", "Spin–orbit coupling is left out, which can move the gradients at and beside Sn. In our tests it moved some heavy elements' by next to nothing, and Bi's in Bi₂Se₃ by over half."], "caution": "Some of these results are doubtful; see the notes after them.", "structure": {"cell": {"a": 4.115, "b": 4.227, "c": 4.387}, "sites": [["Zr", "1a", 0, 0, 0], ["Ag", "1g", 0, 0.5, 0.5], ["Zn", "1d", 0.5, 0, 0.5], ["Sn", "1f", 0.5, 0.5, 0]], "relaxed_in": "r²SCAN", "starting_structure": "a calculated one from the Alexandria database"}, "values": {"sites": {"Zr": {"Vzz_1e21_V_per_m2": -0.95, "asymmetry": 0.72, "isotope": "91Zr", "quadrupole_coupling_size_MHz": 4.06, "highest_NQR_line_MHz": 1.12}, "Ag": {"Vzz_1e21_V_per_m2": 5.95, "asymmetry": 0.33}, "Zn": {"Vzz_1e21_V_per_m2": 4.41, "asymmetry": 0.71, "Vzz_axis": "along b", "isotope": "67Zn", "quadrupole_coupling_size_MHz": 13.0, "highest_NQR_line_MHz": 3.61}, "Sn": {"Vzz_1e21_V_per_m2": 23.4, "asymmetry": 0.15}}}, "ground_state": {"method": "r²SCAN", "program": "dft", "energy_above_hull_meV_per_atom": 40, "magnetic_order": "none"}, "notes_on_the_results": {"notes": ["At Zr, Ag and Sn, a coarser mesh of k-points may change the gradient by up to a quarter, or by 0.04 × 10²¹ V/m² where it is small."]}, "run_times": {"this_property": ["r²SCAN single point with electric field gradients, 2 runs (4 atoms): 13 s (5,096 k-points) and 25 s (12,996 k-points) on 16 vCPUs (AMD EPYC)."]}}